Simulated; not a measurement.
{"formula": "Cs2PdAuO4", "space_group": "Amm2", "property": "band gap", "method": {"name": "HSE06, without phonons or spin–orbit coupling", "program": "dft", "known_error": "In our one test on a magnet of a 4d or 5d metal HSE06's gap was about 2 eV wider than the measured one, and in 44 magnetic insulators of 3d metals it missed by 0.7 eV on average."}, "notes": ["The least direct gap is taken within one spin.", "Whether the gap is direct is judged in the zone of the magnetic cell, which is twice as large as the crystal's primitive cell and folds its bands.", "Spin–orbit coupling, which is left out, may change this gap.", "The remaining notes are on the crystal's structure and ground state.", "r²SCAN can choose the wrong magnetic order, or give one to a crystal that really has none."], "caution": "Some of these results are doubtful; see the notes after them.", "structure": {"cell": {"a": 5.987, "b": 5.199, "c": 12.549}, "sites": [["Cs", "2a", 0, 0, 0], ["Cs", "2b", 0.5, 0, 0.3825], ["Pd", "2a", 0, 0, 0.693], ["Au", "2b", 0.5, 0, 0.6887], ["O", "4c", 0.2448, 0, 0.5867], ["O", "4c", 0.2535, 0, 0.795]], "relaxed_in": "r²SCAN", "starting_structure": "a calculated one from the Open Quantum Materials Database"}, "values": {"band_gap_eV": 1.21, "gap_type": "indirect", "least_direct_gap_eV": 1.24, "band_gap_with_spin_orbit_eV": null, "sizes_of_the_largest_moments_within_atomic_spheres_μB": {"Pd": 0.39, "O": 0.25}}, "ground_state": {"method": "r²SCAN", "program": "dft", "energy_above_hull_meV_per_atom": 27, "band_gap_eV": 0.11, "band_gap_with_spin_orbit_eV": 0.11, "magnetic_order": "ferromagnetic", "kind_of_order_is_decided_in_this_method": false}, "notes_on_the_results": {"notes": ["Both edges belong to the minority spin.", "HSE06 can hold up moments and open a false gap in a compound of a 4d or 5d metal that is really a metal, as many ruthenates and molybdates are.", "HSE06 with spin–orbit coupling isn't set up here for magnets. The change that the coupling makes in r²SCAN would leave a gap of 1.21 eV, but what it does to this partly filled shell there needn't hold in HSE06.", "The remaining notes are on the crystal's structure and ground state.", "The magnetic order is undecided, since an order that lay near or below parallel spins in rougher runs has no final run on this structure.", "A distortion to a lower symmetry shifts atoms by up to 0.05 Å, which is averaged out in the structure that is given."]}, "run_times": {"this_property": ["HSE06 single point with band energies, 2 runs (16 atoms, 24 k-points, spin-polarised): 93 s (bands at 5 k-points) and 4.5 min (bands at 6 k-points) on 16 vCPUs (Intel Xeon)."]}}